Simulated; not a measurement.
{"formula": "K2AcPuTe4", "space_group": "P2/m", "property": "magnetic ground state among collinear orders", "method": {"name": "r²SCAN+rVV10", "program": "dft", "known_error": "On compounds of Ce, Yb and the actinides in our tests, it told rightly whether a magnet has a net moment or is an antiferromagnet in 29 of 41, and gave moments to 30 of 43 that have no magnetic order."}, "notes": ["The moments are spins alone, and a site's is that within a sphere whose radius is about 0.4 of its atom's shortest bond.", "The values with spin–orbit coupling rest on a further run, with no atom moved and the spins started along c. All the others leave it out. A small change in an actinide's spin doesn't show that the coupling matters little.", "A partly filled 5f shell has several states in r²SCAN, and a calculation can end in one that is up to 0.1 eV per atom above the lowest, with another gap and another ranking of the magnetic orders.", "The moments on plutonium are the spins alone, without the orbital moment, which opposes the spin and is usually as large or larger. The real moments on plutonium, and their order, may be quite different, or they may vanish. With five 5f electrons plutonium's real moment is about 1 μB at most, and with six it is zero, so a larger spin here doesn't mean a larger real moment.", "With moments on an open 5f shell, the gap in r²SCAN+rVV10 was typically one to two thirds of HSE06's in our tests, both without spin–orbit coupling, which may narrow them.", "With spin–orbit coupling a gap in r²SCAN+rVV10 is usually too narrow, so it needn't be nearer the real one than the gap without."], "caution": "Some of these results are doubtful; see the notes after them.", "values": {"magnetic_order": "antiferromagnetic", "kind_of_order_is_decided_in_this_method": true, "net_moment_μB_per_formula_unit": 0.0, "site_moments_μB": {"Pu": [4.99, -4.99]}, "with_spin_orbit": {"sizes_of_spin_moments_μB": {"Pu": 4.81}}, "without_it_on_the_same_k_points": {"sizes_of_spin_moments_μB": {"Pu": 4.99}}, "list_of_orders": [{"order": "the ground state's order (spins opposed in all of the Pu–Pu pairs at 4.73 Å, all at 8.12 Å and none at 8.52 Å)", "energy_meV_per_magnetic_atom": -2.0}, {"order": "spins opposed in all of the Pu–Pu pairs at 4.73 Å, all at 8.12 Å and all at 8.52 Å", "energy_meV_per_magnetic_atom": -1.9}, {"order": "spins opposed in none of the Pu–Pu pairs at 4.73 Å, none at 8.12 Å and all at 8.52 Å", "energy_meV_per_magnetic_atom": -0.4}, {"order": "spins opposed in none of the Pu–Pu pairs at 4.73 Å, all at 8.12 Å and all at 8.52 Å", "energy_meV_per_magnetic_atom": -0.4}, {"order": "parallel spins", "energy_meV_per_magnetic_atom": 0}]}, "structure": {"cell": {"a": 8.123, "b": 4.731, "c": 8.519, "beta": 108.76}, "sites": [["K", "1a", 0, 0, 0], ["K", "1e", 0.5, 0.5, 0], ["Ac", "1f", 0, 0.5, 0.5], ["Pu", "1g", 0.5, 0, 0.5], ["Te", "2m", 0.2537, 0, 0.7248], ["Te", "2n", 0.2735, 0.5, 0.2835]], "relaxed_in": "r²SCAN+rVV10", "starting_structure": "a calculated one from the Alexandria database"}, "ground_state": {"method": "r²SCAN+rVV10", "program": "dft", "energy_above_hull_meV_per_atom": 8}, "notes_on_the_results": {"notes": ["By their coarse meshes of k-points, the list's energies can be several meV off.", "Spins are opposed in all of the Pu–Pu pairs at 4.73 Å. The spins form alternating (110) layers, 4.0 Å apart.", "This is the lowest state found from eight collinear starts. The list's distances and energies, per Pu, are from rougher runs with fewer k-points, on the structure relaxed from parallel spins. With the full k-points, and relaxed only where that promised a gain, this state lies 2.0 meV per Pu below parallel spins. Relaxing this order promised next to no gain, so its structure is the one to which the parallel start relaxed. The list leaves out further states, from 0.0 up."]}}